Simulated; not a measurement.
{"material": "amorphous In₅₃Ga₂₈Sn₁₂Hf₇ oxide", "family": "amorphous oxide semiconductors", "design": {"base": "In", "second": "Sn", "second_percent": 12, "third": "Ga", "third_percent": 28, "fourth": "Hf", "fourth_percent": 7}, "nominal_atomic_percent": {"Ga": 10.79, "Hf": 2.7, "In": 20.42, "O": 61.46, "Sn": 4.62}, "method": "One cell of this glass, which learned potentials quenched from the melt and DFT then relaxed. One cell's values scatter about the glass's. Springs kept the hot anions from pairing. So fast a quench leaves more disorder than a real glass has, and the composition may really crystallise or unmix. VASP then calculated the cells in r²SCAN+rVV10 at one k-point, without spin. A cell counts as relaxed if no force is over 0.15 eV/Å. A learned potential proposes how the ions follow a strain or a field, and directions in which it slides are pinned. That can leave one cell's modulus a fifth too high. The moduli are Voigt's averages, an upper bound. Neighbours are counted within 1.32 times the cation's usual distance to its three nearest anions, and their means are over the cations. The mean bond length averages each kind of bond's median. The formation energy is from the elements' crystals and molecules, whose runs had their own cutoff and k-meshes, with no correction. The electrons' responses are plain r²SCAN's. ε∞ is from our DFT code, by perturbation theory on a 3×3×3 mesh, with the cells as VASP had relaxed them. The ions' part of κ is VASP's, with Born charges from a finite field at one k-point. The spectrum is VASP's, of independent electrons on a 3×3×3 mesh, with the empty bands raised by HSE06's shift. Tauc's line is fitted where α is 30,000 to 200,000 per cm, and no gap is given where it ends well below the cells' lowest transitions. The index is at 633 nm, from our DFT code's ε∞, with that spectrum's dispersion.", "check_against_measurements": {"summary": "Against measurements on dense films and bulk glasses of oxides and oxynitrides, this method's mean error, and its root-mean-square error in a change, were: density 1% low and 5% (45 cases); Young's modulus 18% low and 21% (29 cases); index 1% high and 3% (34 cases); dielectric constant κ 3% low and 37% (76 cases); Tauc gap 13% low and 23% (31 cases, and 1 with no value). Over amorphous materials of all sorts, they were 1% high and 2% for 50 bond lengths, and 1% high and 13% for 53 coordination numbers. No formation energy or thermal conductivity was compared. Those cases had ε∞ from VASP's finite field at one k-point, so the index and κ with our DFT code's ε∞ haven't been compared with measurements.", "properties": {"density": {"bar": "met", "least_change_taken_as_resolved": "12%"}, "Young's modulus": {"bar": "missed, with an error in a change of 21% (23% among films), against a bar of 11% and 64% for predicting no change", "least_change_taken_as_resolved": "26%"}, "refractive index": {"bar": "missed, with an error in a change of 4.1% among films, against a bar of 3.5% and 19% for predicting no change", "least_change_taken_as_resolved": "7%"}, "dielectric constant κ": {"bar": "missed, with an error in a change of 37% (45% among films), against a bar of 15% and 90% for predicting no change", "least_change_taken_as_resolved": "57%"}, "mean bond length": {"bar": "missed, with an error in a change of 2.7% among films, against a bar of 2% and 22% for predicting no change", "least_change_taken_as_resolved": "4%"}, "mean coordination number": {"bar": "missed, with an error in a change of 13% (15% among films), against a bar of 10% and 69% for predicting no change", "least_change_taken_as_resolved": "17%"}}}, "atoms_in_the_cell": {"Ga": 11, "Hf": 2, "In": 21, "O": 62, "Sn": 5}, "density_g_per_cm3": 6.56, "youngs_modulus_gpa": 124.678, "mean_coordination": 5.41, "mean_bond_length_angstrom": 2.085, "formation_energy_ev_per_atom": -1.96, "static_dielectric_constant": 13.215, "refractive_index": 2.097, "bulk_modulus_gpa": 113.478, "shear_modulus_gpa": 47.338, "electronic_dielectric_constant": 4.195, "hse06_gap_between_levels_at_gamma_ev": 2.464, "failures": [], "structure_from_the_learned_potential": {"cubic_cell_side_angstrom": 10.933, "positions_angstrom": {"Ga": [[0.56, 1.915, 5.429], [8.682, 10.656, 0.733], [9.57, 5.526, 10.305], [2.93, 4.833, 9.162], [3.701, 0.003, 2.395], [6.188, 8.512, 8.121], [1.273, 10.214, 3.73], [7.309, 5.129, 8.244], [8.613, 6.494, 3.471], [7.136, 7.204, 5.864], [8.969, 2.947, 7.564]], "Hf": [[5.411, 2.636, 8.937], [4.308, 9.148, 5.334]], "In": [[2.789, 7.555, 7.869], [5.782, 10.414, 0.088], [10.619, 8.442, 9.233], [9.876, 9.206, 5.507], [9.219, 1.013, 3.418], [3.253, 3.523, 3.425], [8.737, 0.029, 8.502], [0.281, 7.391, 1.278], [0.874, 2.089, 8.827], [0.404, 5.197, 7.352], [10.591, 4.474, 3.619], [6.678, 9.275, 3.21], [4.375, 5.149, 6.174], [7.197, 7.434, 0.317], [6.1, 2.085, 2.297], [6.988, 3.867, 4.9], [0.751, 3.87, 0.566], [3.33, 7.981, 0.272], [5.482, 4.754, 0.379], [8.306, 2.54, 10.7], [5.124, 6.364, 3.079]], "O": [[0.139, 0.143, 4.957], [7.188, 7.152, 2.568], [8.283, 10.356, 4.469], [1.257, 4.055, 9.262], [7.578, 0.451, 10.254], [8.06, 4.274, 6.603], [5.331, 4.291, 2.492], [4.762, 7.958, 7.08], [3.86, 9.885, 0.822], [2.687, 7.891, 5.664], [1.76, 0.027, 2.1], [0.443, 5.836, 10.891], [1.435, 4.126, 2.503], [4.706, 8.347, 3.462], [5.058, 6.741, 0.948], [9.512, 4.043, 0.511], [0.048, 2.946, 6.922], [0.443, 8.59, 4.117], [9.483, 5.013, 8.521], [7.004, 10.097, 7.527], [9.871, 9.47, 7.545], [7.398, 3.163, 8.848], [10.147, 10.602, 1.909], [2.329, 2.227, 5.04], [2.683, 5.33, 7.348], [4.745, 3.306, 5.14], [8.474, 4.683, 3.662], [4.824, 0.783, 9.681], [9.314, 7.385, 10.652], [6.098, 5.857, 5.066], [3.398, 10.595, 6.729], [5.451, 4.579, 7.904], [1.099, 8.812, 0.016], [8.192, 1.437, 1.651], [1.395, 0.114, 9.26], [3.381, 5.581, 4.226], [3.357, 9.046, 9.205], [7.281, 6.995, 7.676], [7.237, 5.554, 10.225], [7.507, 9.341, 1.235], [4.071, 3.776, 10.092], [3.136, 6.522, 9.754], [5.709, 10.924, 2.237], [0.595, 5.557, 5.191], [3.065, 10.29, 4.075], [8.8, 7.379, 5.094], [0.751, 1.886, 0.097], [9.923, 10.253, 10.242], [3.983, 1.868, 2.44], [6.134, 8.642, 9.917], [6.227, 2.783, 0.222], [7.232, 1.926, 4.213], [3.207, 2.031, 7.956], [9.678, 1.95, 9.043], [10.288, 6.41, 2.767], [10.399, 2.52, 4.097], [5.229, 0.167, 5.016], [2.144, 7.327, 2.261], [6.393, 8.774, 5.283], [8.637, 1.269, 6.698], [0.703, 7.21, 7.944], [5.75, 1.707, 7.103]], "Sn": [[3.297, 10.927, 8.692], [1.75, 6.928, 4.205], [0.716, 10.837, 0.402], [3.982, 1.549, 6.025], [6.991, 0.466, 5.892]]}}, "structure_relaxed_by_dft": {"cubic_cell_side_angstrom": 10.903, "positions_angstrom": {"Ga": [[0.557, 1.907, 5.418], [8.659, 10.629, 0.734], [9.549, 5.521, 10.281], [2.931, 4.805, 9.123], [3.698, 0.002, 2.39], [6.144, 8.48, 8.105], [1.252, 10.188, 3.707], [7.293, 5.109, 8.229], [8.582, 6.468, 3.473], [7.115, 7.195, 5.86], [8.953, 2.946, 7.541]], "Hf": [[5.407, 2.625, 8.933], [4.284, 9.131, 5.317]], "In": [[2.768, 7.532, 7.841], [5.766, 10.385, 0.088], [10.592, 8.422, 9.209], [9.859, 9.174, 5.498], [9.187, 1.006, 3.42], [3.253, 3.516, 3.425], [8.705, 0.033, 8.481], [0.26, 7.411, 1.28], [0.88, 2.084, 8.797], [0.395, 5.184, 7.316], [10.561, 4.449, 3.565], [6.669, 9.256, 3.208], [4.374, 5.176, 6.17], [7.174, 7.404, 0.332], [6.087, 2.081, 2.286], [6.952, 3.849, 4.881], [0.785, 3.886, 0.541], [3.312, 7.946, 0.279], [5.463, 4.737, 0.379], [8.303, 2.544, 10.676], [5.099, 6.352, 3.074]], "O": [[0.134, 0.128, 4.974], [7.155, 7.13, 2.568], [8.263, 10.316, 4.459], [1.239, 4.056, 9.222], [7.546, 0.454, 10.218], [8.026, 4.271, 6.576], [5.346, 4.275, 2.495], [4.743, 7.872, 7.034], [3.844, 9.859, 0.811], [2.648, 7.889, 5.65], [1.758, 0.05, 2.091], [0.458, 5.854, 10.857], [1.458, 4.119, 2.485], [4.692, 8.335, 3.453], [5.041, 6.719, 0.947], [9.516, 4.035, 0.529], [0.038, 2.949, 6.897], [0.423, 8.552, 4.076], [9.457, 4.993, 8.495], [6.959, 10.076, 7.525], [9.828, 9.437, 7.53], [7.39, 3.14, 8.82], [10.129, 10.55, 1.924], [2.327, 2.221, 5.022], [2.662, 5.309, 7.311], [4.735, 3.314, 5.137], [8.444, 4.65, 3.652], [4.803, 0.781, 9.659], [9.28, 7.388, 10.631], [6.084, 5.85, 5.051], [3.405, 10.563, 6.718], [5.42, 4.567, 7.909], [1.112, 8.798, 10.903], [8.184, 1.443, 1.644], [1.383, 0.099, 9.224], [3.37, 5.572, 4.219], [3.388, 9.01, 9.168], [7.264, 6.975, 7.677], [7.238, 5.524, 10.216], [7.491, 9.31, 1.236], [4.044, 3.739, 10.088], [3.163, 6.496, 9.715], [5.703, 10.896, 2.237], [0.577, 5.531, 5.163], [3.047, 10.263, 4.071], [8.784, 7.363, 5.091], [0.778, 1.891, 0.094], [9.899, 10.232, 10.221], [3.973, 1.873, 2.427], [6.111, 8.607, 9.903], [6.212, 2.766, 0.205], [7.214, 1.908, 4.203], [3.18, 2.034, 7.937], [9.667, 1.935, 9.024], [10.247, 6.383, 2.737], [10.39, 2.504, 4.06], [5.204, 0.181, 4.991], [2.143, 7.303, 2.24], [6.373, 8.778, 5.285], [8.615, 1.262, 6.673], [0.687, 7.191, 7.913], [5.737, 1.71, 7.09]], "Sn": [[3.285, 10.892, 8.674], [1.737, 6.905, 4.185], [0.719, 10.818, 0.4], [3.972, 1.558, 6.016], [6.966, 0.454, 5.875]]}}, "run_times": ["r²SCAN response to a field in our DFT code, 4 runs (101 to 104 atoms): 33 to 41 s each on one H100."]}